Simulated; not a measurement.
{"formula": "CsSb2F7", "space_group": "C2/c", "property": "band gap under pressure", "method": {"name": "r²SCAN, from cells of slightly less and more volume with the shape and atoms relaxed, at 0 K", "program": "dft", "known_error": "In our tests of r²SCAN on nine mostly stiff crystals without moments, the gap's dE/d ln V was on average 1.0 eV from the measured one and its dE/dP 7 meV per GPa, though a soft crystal's error per GPa can be many times that."}, "notes": ["The slopes leave out spin–orbit coupling, which can change them.", "The remaining notes are on the crystal's structure and ground state.", "The gap of a halide in r²SCAN is typically 25 to 35% too narrow, by our tests."], "caution": "Some of these results are doubtful; see the notes after them.", "structure": {"cell": {"a": 19.306, "b": 6.877, "c": 5.516, "beta": 90.44}, "sites": [["Cs", "4c", 0.25, 0.25, 0], ["Sb", "8f", 0.0814, 0.2324, 0.5332], ["F", "4e", 0, 0.9203, 0.25], ["F", "8f", 0.0814, 0.3799, 0.8369], ["F", "8f", 0.1316, 0.0198, 0.6961], ["F", "8f", 0.1777, 0.3317, 0.4955]], "relaxed_in": "r²SCAN", "starting_structure": "a measured one from the Crystallography Open Database"}, "values": {"gap_slope_with_pressure_meV_per_GPa": 25.7, "gap_slope_with_log_volume_eV": -0.43, "least_direct_gap_slope_with_log_volume_eV": -0.43, "hydrostatic_bulk_modulus_GPa": 16.9}, "ground_state": {"method": "r²SCAN", "program": "dft", "energy_above_hull_meV_per_atom": 0, "band_gap_eV": 4.84, "band_gap_with_spin_orbit_eV": 4.81, "magnetic_order": "none"}, "notes_on_the_results": {"notes": ["With 2% less and more volume (steps of 0.02 in ln V), and the shape and atoms relaxed, the pressure changes by +0.36 and −0.32 GPa, which is a bulk modulus of 16.9 GPa. Each 1% of volume changes a by 0.18%, b by 0.33% and c by 0.49%, and the angles too.", "The r²SCAN gap changes by +8 meV when squeezed and by −9 meV when stretched, so dE/d ln V is −0.43 eV and dE/dP is 25.7 meV per GPa.", "The least direct gap changes by +8 meV when squeezed and by −9 meV when stretched, so its dE/d ln V is −0.43 eV and its dE/dP is 25.6 meV per GPa.", "A slope of under 1 eV in the volume is within the method's error, so even its sign is unsure."]}, "run_times": {"this_property": ["r²SCAN relaxation in a fixed cell, 7 runs (20 atoms, 120 k-points): from 14 s (2 steps) to 32 s (7 steps) on 16 vCPUs (AMD EPYC), summing to 2.9 min.", "r²SCAN single point with band energies, 3 runs (20 atoms, bands at 27 k-points): from 8 s (24 k-points) to 9 s (30 k-points) on 16 vCPUs (AMD EPYC), summing to 25 s.", "Together these used 53 vCPU-minutes."]}}